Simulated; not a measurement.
{"material": "amorphous Ta₅₃Nb₄₇ oxide", "nominal_atomic_percent": {"Nb": 13.43, "O": 71.43, "Ta": 15.14}, "how_its_cells_were_made": "The learned potential PET-MAD-S 1.6 cooled 6 melts of about 98 atoms (starting temperature 3800 to 4400 K) at 83 to 98 K/ps, with its pressure corrected to DFT's, to 45% of their starting temperature, and then to 300 K in a few ps. VASP, in r²SCAN+rVV10 without spin, then relaxed each glass's atoms and volume at 0 K. Springs kept the hot anions from pairing. So fast a quench leaves more disorder than a real glass has, and the composition may really crystallise or unmix.", "cell": "Number 3 of 6. One cell's values scatter about the glass's.", "atoms_in_the_cell": {"Nb": 13, "O": 70, "Ta": 15}, "structure": {"method": "A learned potential's quench, last relaxed in r²SCAN+rVV10 by our DFT code.", "cubic_cell_side_angstrom": 11.611, "positions_angstrom": {"Nb": [[11.14, 8.28, 10.29], [0.13, 10.82, 8.54], [8.94, 2.14, 11.47], [0.62, 8.05, 2.07], [9.28, 4.84, 4.81], [1.23, 9.11, 5.56], [10.79, 10.85, 0.66], [4.19, 3.06, 3.49], [2.27, 11.47, 3.02], [4.75, 2.03, 0.11], [5.73, 4.48, 5.7], [10.77, 0.35, 4.02], [2.53, 7.14, 10.45]], "O": [[10.15, 3.63, 5.97], [3.6, 10.74, 10.24], [1.94, 4.19, 7.27], [1.48, 8.97, 10.04], [1.03, 11.24, 11.59], [5.2, 2.83, 1.95], [6.11, 3.74, 7.62], [5.45, 0.34, 0.29], [10.76, 10.29, 10.19], [1.6, 6.34, 2.49], [0.61, 10.1, 2.1], [10.71, 6.91, 2.11], [2.46, 8.01, 6.43], [1.74, 5.86, 5.36], [5.94, 8.26, 8.15], [3.26, 10.71, 1.56], [11.16, 10.41, 4.71], [7.07, 6.12, 9.52], [2.38, 10.47, 4.52], [5.07, 2.7, 5.16], [0.59, 6.76, 10.8], [7.52, 4.15, 5.14], [2.16, 3.29, 4.78], [3.46, 1.25, 3.38], [1.01, 10.4, 6.93], [0.07, 5.99, 7.76], [9.56, 6.43, 5.55], [10.39, 1.0, 11.38], [10.87, 8.83, 0.53], [7.74, 1.23, 0.84], [6.23, 9.94, 10.19], [1.4, 3.68, 10.41], [8.2, 3.48, 10.06], [2.06, 8.25, 0.76], [9.15, 5.75, 0.11], [4.14, 10.41, 7.92], [9.79, 7.16, 9.59], [9.51, 3.32, 1.11], [8.35, 2.15, 7.64], [9.35, 1.06, 5.16], [0.09, 2.73, 7.82], [3.96, 8.43, 10.94], [10.45, 0.33, 7.86], [8.57, 8.21, 7.36], [4.21, 5.52, 6.73], [7.8, 0.85, 9.93], [8.72, 10.43, 0.23], [1.56, 0.28, 8.97], [1.06, 8.33, 3.82], [2.93, 2.54, 0.66], [2.68, 4.08, 2.56], [5.83, 2.9, 10.52], [8.77, 5.12, 2.97], [2.15, 5.73, 9.06], [8.89, 5.7, 7.88], [10.04, 11.56, 2.29], [0.76, 1.0, 3.11], [3.48, 7.59, 8.73], [6.57, 6.25, 6.2], [11.15, 4.65, 3.71], [0.18, 1.43, 5.64], [11.16, 8.78, 8.36], [2.94, 1.45, 7.06], [11.31, 8.11, 6.0], [3.66, 1.66, 10.11], [10.53, 4.46, 9.63], [4.79, 4.89, 4.11], [0.26, 4.41, 1.19], [5.47, 1.15, 8.38], [3.02, 5.63, 11.58]], "Ta": [[10.09, 5.16, 1.65], [8.79, 5.35, 9.87], [3.56, 0.52, 8.67], [7.24, 6.96, 7.75], [1.58, 2.5, 6.39], [6.74, 2.44, 8.76], [2.47, 10.04, 11.59], [0.59, 4.36, 8.84], [2.0, 4.16, 0.56], [7.2, 11.24, 11.19], [2.61, 6.21, 7.16], [1.4, 5.01, 3.78], [9.96, 1.87, 6.75], [4.7, 9.16, 9.23], [10.28, 7.26, 7.34]]}}, "density": {"method": "The volume that VASP's r²SCAN+rVV10 gave after the learned potential's quench.", "known_error": "It was 4% from the measured density (root mean square) in 45 oxide glasses and dense films.", "caution": "Some of these results are doubtful; see the notes after them.", "g_per_cm3": 5.35, "notes_on_the_results": {"caution": ["In this cell, 9.3% of the volume lies over 2.2 Å from any atom, where another cell of this glass has 1%. Such holes can put the density, the conductivity and the dielectric constants far under a dense film's."]}}, "thermal_conductivity": {"method": "Calculated by the harmonic theory of Allen and Feldman, in r²SCAN+rVV10 without spin, by our plane-wave PAW DFT code. That relaxed the cell's atoms again at its volume, to 0.003 eV/Å, and found its force constants by perturbation theory, at 500 eV and Γ. They were interpolated to 4×4×4 wavevectors, with the long-ranged forces of the Born charges. A mode's diffusivity sums its couplings to the others by the heat flux, and we gave that sum's delta function a Gaussian's standard deviation of 1.2 meV, which is four spacings of the lower half of the modes. The modes have Bose–Einstein statistics, and the structure is frozen at every temperature. Anharmonicity, the long free paths of sound waves, any electrons' heat and a film's interfaces are left out.", "known_error": "It usually reads low, and it failed its check on films. For about 55 bulk oxide glasses at room temperature, it gave a median 0.8 of the measured value, and 0.65 to 1.1 for eight in ten. About a quarter of those were measured as diffusivities, which we multiplied by our own heat capacities. For 19 oxide and nitride films the median was 0.8 too, but that range was 0.5 to 1.6, and it predicted the changes between one laboratory's films no better than assuming none. In–Zn and In–Ga–Zn oxides read 0.45 to 0.75, and no oxide of Hf or Zr could be checked. Other temperatures are nearly unchecked, and the cold values can be much lower still, as Si₃N₄'s was at 100 K.", "at_300_k_w_per_m_k": 0.598, "along_x_y_and_z_at_300_k_w_per_m_k": [0.561, 0.585, 0.648], "by_temperature_w_per_m_k": {"100 K": 0.311, "150 K": 0.42, "200 K": 0.498, "250 K": 0.555, "300 K": 0.598, "400 K": 0.655, "500 K": 0.689, "600 K": 0.709}}, "dielectric_response": {"method": "Perturbation theory in r²SCAN+rVV10 by our DFT code, on a shifted 2×2×2 mesh, with the ions' part from the harmonic modes at Γ. One soft mode can dominate that part in a cell.", "known_error": "These weren't themselves checked against measurements. In 356 oxide cells both constants were a median 2% above those of a method in VASP, whose static constant erred by about 25% against measured oxides. That one was 1.6 to 1.8 times too high for five of nine films with much La or Zr, and only 0.4 to 0.6 of the four highest measured constants, those of Nb₂O₅, SrTa₂O₆, LaLuO₃ and a bismuth borate.", "electronic_dielectric_constant": 3.99, "static_dielectric_constant": 18.7, "mean_born_charges_e": {"Nb": 6.06, "O": -2.45, "Ta": 6.16}}, "run_times": ["r²SCAN+rVV10 relaxation, perturbation theory with a field and Allen–Feldman sums in our DFT code (98 atoms): 1,000 s on 16 vCPUs (AMD EPYC)."]}